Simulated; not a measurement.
{"formula": "Mg2Ni", "space_group": "I4/mcm", "property": "optical response and colour of a metal", "method": {"name": "r²SCAN", "program": "dft", "known_error": "In our tests on 21 metals, its reflectance near 633 nm missed the measured one by 4 percentage points in the median, but by 19 to 28 in copper, TiN and AuAl₂, and in an earlier test by 38 in VN."}, "notes": ["The spectrum is that of independent particles, without local fields or spin–orbit coupling. The free electrons' damping isn't calculated, but taken as 0.1 eV. The transitions between bands are smeared by 0.1 eV, and their lifetimes, which would smooth peaks and dips, are left out.", "A reflectance is a flat surface's at normal incidence, and the colour is that of its mirror reflection in daylight. They and ε are means over polarisations. The film is free-standing and has that mean ε, and the sunlight is AM1.5G. The sphere is far smaller than the wavelength, and a value for a range is a mean over photon energy. The dip is the lowest clear local minimum from 390 to 750 nm, and its place is only rough.", "The lowest plasmon is taken as the first energy at which ε₁ rises through zero with an ε₂ under 2, or under 5 if that zero is sharp. The strongest peak of energy loss can lie far higher. Over 8 eV ε₁ often grazes zero, so the plasmon can be many eV wide, and another zero could have counted. Its energy hasn't been tested against measurement."], "structure": {"cell": {"a": 6.174, "c": 5.288}, "sites": [["Mg", "8h", 0.1763, 0.6763, 0], ["Ni", "4a", 0, 0, 0.25]], "relaxed_in": "r²SCAN", "starting_structure": "a calculated one from the Alexandria database"}, "values": {"unscreened_plasma_energy_of_free_electrons_eV": 4.41, "least_unscreened_plasma_energy_over_polarisations_eV": 3.53, "polarisation_of_plasmon_and_onset": "across c", "lowest_plasmon_eV": 11.29, "interband_onset_eV": null, "reflectance_percent": {"450 nm": 65, "550 nm": 53, "633 nm": 60, "650 nm": 60}, "permittivity_at_633_nm": {"ε1": -3.9, "ε2": 16}, "dip_in_reflectance": {"wavelength_nm": 530, "reflectance_percent": 52}, "interband_ε2": {"0.5 eV": 74, "0.75 eV": 34, "1 eV": 17, "1.25 eV": 13, "1.5 eV": 14, "2 eV": 16, "3 eV": 14, "5 eV": 2.9}, "plasmonic_quality_−ε1/ε2_at_633_nm": 0.24, "colour_CIELAB": {"L*": 79, "a*": 7, "b*": -7, "C*": 10}, "sunlight_absorbed_by_an_opaque_piece_percent": 32, "daylight_through_a_10_nm_film_percent": 25, "width_of_hyperbolic_range_eV": 0.0, "absorption_of_a_small_sphere_in_water_um2_per_um3": {"400 to 700 nm": 15, "700 to 1350 nm": 5.6}, "mean_interband_ε2_from_800_to_2500_nm": 26}, "ground_state": {"method": "r²SCAN", "program": "dft", "energy_above_hull_meV_per_atom": 0, "magnetic_order": "none"}, "notes_on_the_results": {"notes": ["The free electrons' plasma energy is 4.41 eV (4.8 across c and 3.5 along c). The plasmon is given for light polarised across c, where the crystal conducts best. With the transitions between bands, the lowest plasmon lies at 11.29 eV, where that polarisation's ε₁ rises through zero and ε₂, with the free electrons' part, is 0.81.", "Up to 8 eV, the mean ε₂ of the transitions between bands has a local peak of 22 at 2.6 eV. For light polarised across c, the ε₂ of the transitions between bands is already over 1 at 0.3 eV, the lowest energy that is looked at, so no onset is given. A clear window, in which it stays under 1 just above the plasmon, is looked for only where the plasmon lies under 5 eV.", "At 633 nm, by axis, ε is −8.4 + 13i across c and 5.2 + 24i along c. Depending on the polarisation, it reflects 63% across c and 53% along c, a contrast of 9 points by the unrounded values.", "Between 0.5 and 5 eV, a small sphere of it in water absorbs with its most prominent peak at 2.20 eV, where its cross-section for each volume is 16 μm² per μm³ and ε is −3.9 + 12i for the polarisation that absorbs most. By 5 eV that cross-section has risen further, to 169. The sphere's plasmon needs ε₁ near −3.5 and a small ε₂.", "From 1.32 eV to 2.17 eV, ε₁ is negative for one polarisation and positive for another. But to count as hyperbolic it has to be larger in size than ε₂ in both, and no such range is 0.05 eV wide. Within that stretch it comes nearest at 1.60 eV, where ε is −12 + 15i across c and 6.3 + 18i along c."]}, "run_times": {"this_property": ["r²SCAN single point with independent-particle optics (6 atoms, 576 k-points, 288-point k-mesh for the optics, 80 bands, k·p interpolation between the k-points): 43 s on 4 vCPUs (AMD EPYC)."]}}